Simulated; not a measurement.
{"formula": "BeSe", "space_group": "F-43m", "property": "barrier to an ion's migration", "of": {"ion": "Se", "charge": -2, "mechanism": "vacancy", "path": "the easiest"}, "method": {"name": "r²SCAN in a supercell, on paths from nudged elastic bands in the learned potential PET-MAD", "program": "The DFT code, with UPET 0.3.1 and ASE 3.30 for the paths", "known_error": "For doubly charged ions in crystals without moments we have compared only four barriers with measurements, which plain r²SCAN missed by 0.1 to 0.3 eV, three of them too low."}, "notes": ["The barrier is the least energy, above the lowest form of one isolated vacancy, at which the hops that were found join into an endless path. The energy to make the vacancy, its binding to other defects, and zero-point motion are left out.", "The potential's own values and the size corrections come from structures that the learned potential PET-MAD relaxed and DFT didn't. The potential was trained on r²SCAN, and has no notion of charge.", "Each energy has its own size correction, for the strain between the defect and its periodic copies, which the potential finds in a cell of 324 atoms. By a sum over point charges, the charge's interaction with its copies makes the barrier too high by about 0.9 eV divided by the static permittivity, which wasn't calculated.", "Fixed settings of the search for hops, unless a run says otherwise: BFGS relaxes the defect's forms to 0.015 eV/Å or for 150 steps, whichever comes first. A band starts with 5 to 9 images between its ends, and has springs of 1 eV/Å² and the improved tangent. FIRE moves it to 0.3 eV/Å or for 25 steps, and then, with its top image climbing and looser limits for the others, to 0.04 eV/Å or for 80 steps. A band that passes a resting place is split there. A top image that hasn't settled is then moved on its own, by BFGS. A hop is given up if its ends relax to other places, if over 0.12 eV/Å is left on its top image, or if an atom jumps over 2.2 Å between images. In a larger cell BFGS relaxes each form and saddle to 0.01 eV/Å or for 110 steps, with a saddle kept from moving along its band. Any band still running 120 minutes into the search is stopped, and so is any relaxation at 180 minutes.", "Fixed settings of DFT's correction of a hop: it takes up to 10 quasi-Newton steps, which start from the potential's force constants and move no atom over 0.2 Å. They end once the next is predicted to change the energy by under 0.02 eV, or 0.06 after the last that is allowed, and that change is added. A saddle whose first forces reach 0.15 eV/Å (rms) is also tested by a step off it, if any step is left.", "The remaining notes are on the crystal's structure and ground state.", "The gap in r²SCAN is typically 20 to 30% too narrow, by our tests."], "caution": "Some of these results are doubtful; see the notes after them.", "values": {"barrier_eV": 2.3, "path_crosses_the_crystal": "in all three directions", "hops_calculated_in_DFT": [{"between": "two Se sites", "length_Å": 3.65, "direction": "along ⟨110⟩", "saddle_above_the_lowest_form_eV": 2.3}], "neighbours_of_the_moving_ion": {"at_the_limiting_saddle": "1 Be at 2.08 Å, 4 more Be at 2.48 to 3.05 Å and 3 Se at 3.11 to 3.56 Å", "nearest_other_atom_there": "Se at 3.70 Å", "nearest_Be_there_had_they_not_moved": "1.62 Å", "nearest_Be_when_it_is_on_its_lattice_site": "4 at 2.24 Å"}, "size_correction_in_the_barrier_eV": -0.11, "by_the_learned_potential_alone": {"barrier_eV": 2.15, "energies_along_the_limiting_hop_without_size_correction_eV": [0.0, 0.41, 1.25, 1.97, 2.26, 1.99, 1.3, 0.45, 0.0], "limiting_hop_bows_by_Å": 0.4}}, "structure": {"cell": {"a": 5.162}, "sites": [["Be", "4a", 0, 0, 0], ["Se", "4c", 0.25, 0.25, 0.25]], "relaxed_in": "r²SCAN", "starting_structure": "a calculated one from the Materials Project"}, "ground_state": {"method": "r²SCAN", "program": "dft", "energy_above_hull_meV_per_atom": 0, "magnetic_order": "none"}, "notes_on_the_results": {"notes": ["The supercell has 54 atoms and repeats every 11.0 Å, with the crystal's lattice held. The vacancy is made by removing Se²⁻, against a uniform background charge, so no polaron goes with it.", "For the vacancy, DFT's energy is that of a structure which the potential relaxed and DFT didn't, since DFT's forces on it were already small.", "On the potential's vacancy and saddle, r²SCAN found forces of 0.08 eV/Å (rms). Relaxing the saddle in r²SCAN moved atoms by up to 0.06 Å. That took 1 step for the saddle.", "In the supercell the potential has 2.26 eV for the saddle that limits its own easiest path, and on the same structures, with no atom moved, a second potential, PET-OMat, has 2.13 eV.", "The search follows a limited number of forms and hops, and can miss a lower path. Of 2 candidate hops, 1 was followed to a saddle."]}, "run_times": {"this_property": ["The learned potential PET-MAD, relaxations and nudged elastic bands for a vacancy's hops (53 atoms, at least 1 path, minima and saddles relaxed again with 323 atoms): 3.5 min on 16 vCPUs (AMD EPYC).", "The learned potential PET-MAD, finite-difference Hessian to precondition DFT's steps, 2 runs (53 atoms): 34 to 37 s each on 4 vCPUs (Intel Xeon).", "r²SCAN single point, 3 runs (53 atoms, 1 k-point, charged cell): 9 to 29 s each on 4 vCPUs, summing to 47 s.", "Together these used 64 vCPU-minutes."]}}